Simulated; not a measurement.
{"formula": "MoCo2Ru", "space_group": "P4/mmm", "property": "magnetic ordering temperature, exchange couplings and magnons", "method": {"name": "r²SCAN linear response, with a classical Monte Carlo", "program": "The DFT code and UppASD 6.0.2"}, "notes": ["The spins are turned slightly, with all the electrons free to relax, and the energy is mapped on E = −Σ J e·e over pairs of unit vectors, so a positive J favours parallel spins.", "The response is on a k-mesh of 2,000 points, with 52 empty bands and a smearing of 0.1 eV.", "The Curie–Weiss temperature is much rougher than an ordering temperature, and can have the wrong sign where couplings compete.", "A coupling's neighbours are the number of such pairs that an atom of its first site has, on average.", "The remaining notes are on the crystal's structure and ground state.", "r²SCAN puts the magnetic metals Cr, Fe and Co too low in energy beside many of their compounds, so one that has been made can seem unstable, most of all where that element is among its competing phases.", "r²SCAN can give a metal moments that are too large, or that the real one lacks, and can choose the wrong order."], "caution": "Some of these results are doubtful; see the notes after them.", "values": {"neel_temperature_K": 204, "mean_field_temperature_K": 353, "curie_weiss_temperature_K": -922, "model_keeps_the_order": true, "magnon_bandwidth_meV": 192, "fastest_magnon_speed_km_per_s": 50, "slowest_magnon_speed_km_per_s": 13, "mean_spins_with_what_they_induce_μB": {"Co": 1.05}, "chief_couplings": [{"pair": "Co–Co", "distance_Å": 2.61, "neighbours": 4, "spins": "opposed", "J_meV": -27.5}, {"pair": "Co–Co", "distance_Å": 3.67, "neighbours": 2, "spins": "parallel", "J_meV": -5.0}, {"pair": "Co–Co", "distance_Å": 3.69, "neighbours": 2, "spins": "parallel", "J_meV": -6.0}, {"pair": "Co–Co", "distance_Å": 3.69, "neighbours": 2, "spins": "parallel", "J_meV": -2.7}, {"pair": "Co–Co", "distance_Å": 4.51, "neighbours": 8, "spins": "opposed", "J_meV": -3.1}, {"pair": "Co–Co", "distance_Å": 5.21, "neighbours": 4, "spins": "parallel", "J_meV": -5.1}, {"pair": "Co–Co", "distance_Å": 5.21, "neighbours": 8, "spins": "parallel", "J_meV": -0.9}, {"pair": "Co–Co", "distance_Å": 5.84, "neighbours": 8, "spins": "opposed", "J_meV": -1.3}, {"pair": "Co–Co", "distance_Å": 7.35, "neighbours": 2, "spins": "parallel", "J_meV": -1.5}]}, "structure": {"cell": {"a": 3.691, "c": 3.674}, "sites": [["Mo", "1a", 0, 0, 0], ["Co", "2e", 0, 0.5, 0.5], ["Ru", "1c", 0.5, 0.5, 0]], "relaxed_in": "r²SCAN", "starting_structure": "a calculated one from the Alexandria database"}, "ground_state": {"method": "r²SCAN", "program": "dft", "energy_above_hull_meV_per_atom": 136, "magnetic_order": "antiferromagnetic"}, "notes_on_the_results": {"notes": ["With all its spins parallel, the crystal lies 36 meV per spin above this order in r²SCAN, which is far less than in the model. So its spins don't follow the model, and none of these values can be relied on.", "In this calculation it is a metal.", "All of one atom's couplings add up to: Co +91.4 meV. In such a sum each counts as positive where it favours this order. The model fades them out between 7 and 14 Å, and each sum is of the faded ones, though the chief couplings are given whole. In the model, parallel spins lie 165 meV per spin above this order, with the structure held.", "In the model this order is stable against every small turn, so no spiral, canting or other order lies lower.", "Moments this small change their size as they turn, which the model leaves out, so the temperatures may be wrong by a factor of two or more. Couplings that oppose this order cancel 47% of those that favour it. The Monte Carlo's figure is sensitive to errors in that share.", "The magnons are from linear spin-wave theory without anisotropy. The higher magnons would be broadened by the electrons' spin flips. The model holds these small moments at a fixed size, so its magnons may be far off."]}, "run_times": {"this_property": ["r²SCAN single point (4 atoms, 250 k-points, spin-polarised, light settings): 5 s on 4 vCPUs (Intel Xeon).", "r²SCAN single point with exchange couplings (4 atoms, 2,000 k-points, spin-polarised): 24 min on 16 vCPUs (Intel Xeon).", "UppASD, classical Heisenberg Monte Carlo temperature scan with the model's ground state and spin waves (2 spins and 478 couplings per cell, supercells of some thousands of spins): 50 s on 16 vCPUs (AMD EPYC).", "Together these used 6.7 vCPU-hours."]}}